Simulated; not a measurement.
{"formula": "Ca3N2", "space_group": "R-3c", "property": "point defect", "of": {"defect": "interstitial N"}, "method": {"name": "r²SCAN supercell at one k-point, searched from several starting structures in PBEsol, relaxed in VASP, given its energies by single points in our DFT code, corrected for its size, and set against HSE06's band edges", "program": "VASP 6.6.1 for the supercells' structures, with our DFT code for their energies, our DFT code for the band edges and the permittivity, and pydefect 0.10.1 for the correction", "known_error": "This sort of defect wasn't checked systematically, but donors' levels deeper than 0.1 eV were 0.4 eV from measured ones on average, and anion vacancies' 0.6 eV; formation energies were 0.5 eV off for Schottky and Frenkel pairs, nearly all in halides, and a like calculation of neutral oxygen vacancies was 0.8 eV off. All those tests but the oxygen vacancies' had VASP's energies for the supercells, and not our DFT code's. The cells weren't relaxed again in our DFT code, which would usually change the energies only slightly. A capture's relaxation and emission peak are more sensitive to that."}, "notes": ["Charges from +1 to −3 were calculated, in a supercell of 60 atoms whose images lie 10.9 Å apart. There, at one mean-value k-point, away from Γ, VASP relaxed 18 defect structures with PBEsol, and then, with r²SCAN, the best at each charge that the defect held. A relaxation stops, often at its first step in the second functional, once it is predicted to gain under 4 meV more in the first or 8 meV in the second, and that gain is counted. One that runs out of steps may have up to 50 meV left. The size correction (after Kumagai and Oba) uses a static permittivity of 13 to 20 by axis.", "N₂ is taken as no richer than at 1000 K and 1 bar, and all else is at 0 K.", "The remaining notes are on the crystal's structure and ground state.", "A real form can lie above another if it is made at high pressure or temperature. DFT can also misrank two forms, as r²SCAN puts rutile above anatase, and hcp Co above bcc.", "The gap in r²SCAN is typically 20 to 30% too narrow, by our tests."], "caution": "Some of these results are doubtful; see the notes after them.", "values": {"host_band_gap_eV": 1.72, "stable_charges": [1, 0, -1], "transition_levels": [{"charges": "+1/0", "above_valence_band_eV": 1.16, "below_conduction_band_eV": 0.56}, {"charges": "0/-1", "above_valence_band_eV": 1.33, "below_conduction_band_eV": 0.39}], "formation_energy_with_fermi_level_at_valence_band_top_eV": {"+1": 0.16, "0": 1.32, "-1": 2.65, "-2": 4.89}, "formation_energy_with_fermi_level_in_mid_gap_eV": 1.02, "growth_for_these_energies": {"favours_the_defect": "most", "chemical_potentials_from_elements_at_0_K_eV": {"N": -1.03}, "in_equilibrium_with": ["N₂ gas at 1000 K and 1 bar"]}, "opposite_growth": {"chemical_potentials_from_elements_at_0_K_eV": {"N": -1.28}, "in_equilibrium_with": ["solid Ca₂N from the Materials Project"], "adds_to_formation_energy_eV": 0.25}, "unpaired_electrons": {"+1": 2, "0": 1, "-1": 0}, "capture_of_a_carrier": {"charge_before": 0, "captures": "hole", "zero_phonon_line_eV": 1.16, "relaxation_energy_eV": null, "mean_phonon_energy_meV": null, "huang_rhys_factor": null, "classical_barrier_to_nonradiative_capture_eV": null, "emission_peak_if_radiative_eV": null, "emission_width_at_300_K_eV": null}}, "structure": {"cell": {"a": 6.162, "c": 16.507}, "sites": [["Ca", "18e", 0.2991, 0, 0.25], ["N", "12c", 0, 0, 0.1461]], "relaxed_in": "r²SCAN", "starting_structure": "a calculated one from the Materials Project"}, "ground_state": {"method": "r²SCAN", "program": "our DFT code", "energy_above_hull_meV_per_atom": 17, "magnetic_order": "none"}, "notes_on_the_results": {"notes": ["Aligned by the mean electrostatic potential, HSE06's valence-band top lies 0.50 eV below r²SCAN's, and its conduction-band bottom 0.01 eV above r²SCAN's, whose gap is 1.21 eV with the supercell's settings. Unless it is said below, a deep level stays put while those edges move, so its depth changes by that edge's shift.", "The formation energies and levels are from single points in our DFT code with r²SCAN, at the same k-point, on the structures that VASP relaxed: the perfect cell's and the defect's at charges of +1, 0, −1, −2 and −3. The elements' energies are our DFT code's too, as the chemical potentials are. The structures, the spins, the orbitals that decide which states count and the relaxation that follows a capture are VASP's. So are r²SCAN's own gap and band edges above.", "At a charge of −1, it has 1 N at 1.62 Å. At a charge of 0, with one unpaired electron and 83% of the atoms' spin on two N, it has 1 N at 1.40 Å. At a charge of +1, with two unpaired electrons and 83% of the atoms' spin on two N, it has 1 N at 1.31 Å.", "From its element at 0 K, whatever else that would form, it costs 1.03 eV less.", "At a charge of 0 the defect can capture a hole from the valence-band top, which frees 1.16 eV. The energy that the atoms then give to phonons is uncertain, since before they move the captured carrier may lie partly in a band, so it isn't given, and nor is what follows from it. Any error in HSE06's gap passes into these energies.", "With the Fermi level at the valence-band top, the formation energy is 7.33 eV at a charge of −3. By these runs that charge is never stable, and in a larger cell the defect may not keep it.", "The charge 0 is stable by only 0.09 eV, which is within this method's error, so it may not be stable at all. Each charge's spin was chosen at a k-point that splits degenerate levels, and in PBEsol unless another came close there, so a higher one may be the true one. Only the nearest neighbours are listed, so longer bonds may be left out.", "The remaining notes are on the crystal's structure and ground state.", "The crystal lies 17 meV per atom above another structure of this formula, one from the Materials Project in space group Ia-3."]}, "run_times": {"this_property": ["Our DFT code, r²SCAN single point (10 atoms, 4×4×4 k-mesh): 5 s on 4 vCPUs (Intel Xeon 6975P-C).", "Our DFT code, HSE06 single point with band energies (10 atoms, 108 k-points, bands at 1 k-point): 48 s on 16 vCPUs (Intel Xeon).", "Our DFT code, r²SCAN single point with band energies (10 atoms, 100 k-points, bands at 4 k-points): 6 s on 4 vCPUs (Intel Xeon).", "Our DFT code, r²SCAN DFPT Γ-point phonons, permittivity and Born charges with their ground state (10 atoms, 5×5×5 k-mesh, further k-points of its own for the field's response): 27 s on 16 vCPUs (AMD EPYC).", "pydefect, finite-size charge corrections, 22 runs: 2 to 3 s each on 4 vCPUs, summing to 50 s.", "Our DFT code, r²SCAN single point, 6 runs (1 k-point): from 19 s (60 atoms) to 68 s (61 atoms, spin-polarised) on 4 vCPUs (Intel Xeon), summing to 3.4 min.", "Its runs, timed or not, include those on the perfect crystal, and any on an element, but not those behind its hull of competing phases."]}}